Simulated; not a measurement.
{"material": "amorphous Si₄₂Y₃₅Al₂₃ oxide", "family": "silicate, aluminate and oxynitride glasses", "design": {"Al": 23, "Mg": 0, "Sr": 0, "La": 0, "Y": 35, "Sc": 0, "Ta": 0, "Ti": 0, "nitrogen": 0}, "nominal_atomic_percent": {"Si": 15.5, "Y": 12.91, "Al": 8.49, "O": 63.1}, "method": "A learned potential (a NEP fitted to r²SCAN) cooled 16 melts of about 401 atoms from 3690 K at 7 K/ps in LAMMPS. Anions were kept from pairing in the melts, and any percentage of N in the name is of the anions. The densities and neighbours are the potential's, at 300 K, over the 16 that stayed amorphous. The mean coordination counts the anions around a cation, which lie within 2.4 Å of Al, 2.1 Å of Si and 3 Å of Y. The neighbours are counted in the same way. The rest are means over small cells, which the potential quenched faster. r²SCAN in the DFT code relaxed the atoms without spin, in a cell whose volume the potential had set, and HSE06 was run on the result. A gap lies between a cell's highest filled and lowest empty levels at Γ, so tail and defect states count. The formation energy is from the elements' crystals and O₂ and N₂ molecules, with no correction. The quench is many orders of magnitude faster than any real melt's, and the glass has no hydrogen or pores, so a deposited film may be denser or lighter. This composition may crystallise or unmix when it is really melted.", "check_against_measurements": {"summary": "This method's density was compared with 56 measurements on bulk silicate, aluminate and oxynitride glasses, of which 23 were new after the potential's last refit. It was 4% low on average and 11% low at worst, in the only glass with Ta, and a change between two glasses was off by 3.7% (root mean square). Only one glass had Ti, and every one with nitrogen also had Mg, Sr, Sc, Y or La. The number density is the same quantity over the known mean mass, so it has the same errors. No deposited film was compared, and nor was any gap, formation energy or coordination number.", "properties": {"density": {"bar": "met", "least_change_taken_as_resolved": "8%"}, "number density": {"bar": "met", "least_change_taken_as_resolved": "8%"}}}, "density_g_per_cm3": {"mean": 3.505, "standard_error": 0.011}, "atoms_per_nm3": {"mean": 74.782, "standard_error": 0.231}, "mean_coordination": {"mean": 4.974, "standard_error": 0.015}, "formation_energy_ev_per_atom": {"mean": -3.28, "standard_error": 0.005}, "r2scan_gap_ev": {"mean": 4.53, "standard_error": 0.072}, "hse06_gap_ev": {"mean": 5.613, "standard_error": 0.072}, "each_glass_density_g_per_cm3": [3.504, 3.537, 3.509, 3.493, 3.404, 3.49, 3.54, 3.506, 3.588, 3.532, 3.51, 3.514, 3.523, 3.529, 3.441, 3.453], "neighbours": {"Al": {"O": {"number": 4.226, "distance_angstrom": 1.796}}, "Si": {"O": {"number": 4.009, "distance_angstrom": 1.635}}, "Y": {"O": {"number": 6.623, "distance_angstrom": 2.375}}}, "small_cells": {"asked": 6, "relaxed": 6, "with_hse06": 6, "whose_relaxation_ended_early": 0, "with_crystalline_order": 0}, "run_times": ["a learned potential's quench at 7 K/ps in LAMMPS, 4 melts to a run, 4 runs (401 atoms): 2,338 to 3,444 s each on 4 vCPUs (AMD EPYC).", "a learned potential's quench of 6 small cells in LAMMPS (81 atoms): 243 s on 4 vCPUs (AMD EPYC).", "r²SCAN relaxation, 6 runs (79 to 81 atoms): 27 to 67 s each on 16 vCPUs (AMD EPYC, Intel Xeon).", "r²SCAN single point, 6 runs (79 to 81 atoms): 7 to 13 s each on 16 vCPUs (Intel Xeon).", "HSE06 single point, 6 runs (79 to 81 atoms): 12 to 32 s each on 16 vCPUs (AMD EPYC, Intel Xeon)."]}